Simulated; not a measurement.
{"formula": "AgSn2(PO4)3", "space_group": "R-3c", "property": "orbital make-up of the electronic states", "method": {"name": "r²SCAN, with Löwdin's projections of the states", "program": "our DFT code", "known_error": "In our tests on 61 crystals, our DFT code and VASP agreed within 0.05 eV on a centre and 1 point on a share nine times in ten, but another choice of orbitals often changes a share by 10 to 60% of itself, and typically moves a centre by 0.1 eV, or by 0.3 for an early metal's d and 0.7 for a metal's p."}, "notes": ["Our DFT code projects the states on free atoms' orbitals, made orthogonal by Löwdin's method, and our own script averages over energy, so counts and shares are approximate.", "A shell's centre is the mean energy of the middle 80% of its filled states, over all its element's atoms, and its marks are the means around their 10% and 90% points. Its count includes its share of the bonds, so a formally empty shell has one too.", "What a shell has below the lowest energy that is counted, as in the 2s bands of N, O and F, is left out, so its count can be short.", "Energies are from the valence-band top, and states are counted down to −12 eV, or −17 for Sn 5s. A shell may have gaps between its marks, so its centre is a mean and needn't be a level. Weight in a distant band can pull a mark far out, and the centre too.", "The shares of the highest filled and the lowest empty state are means over any states that are degenerate with them. Those within 0.3 eV can differ, since a flatter band nearby can outweigh that state.", "These states are calculated without spin–orbit coupling, which would split Sn 5p.", "The remaining notes are on the crystal's structure and ground state.", "r²SCAN puts Cu's and Ag's filled d levels too high, so such a compound's gap is typically 0.8 to 1.5 eV too narrow, and can close."], "caution": "Some of these results are doubtful; see the notes after them.", "structure": {"cell": {"a": 8.658, "c": 22.618}, "sites": [["Ag", "6b", 0, 0, 0], ["Sn", "12c", 0, 0, 0.147], ["P", "18e", 0.2915, 0, 0.25], ["O", "36f", 0.0232, 0.1899, 0.9114], ["O", "36f", 0.0275, 0.2089, 0.1942]], "relaxed_in": "r²SCAN", "starting_structure": "a calculated one from the Materials Cloud three-dimensional crystals database, as copied in the data set Massive Atomic Diversity"}, "values": {"filled_shells": {"Ag 4d": {"electrons_per_atom": 10.0, "centre_eV": -0.79, "lower_mark_eV": -2.3, "upper_mark_eV": -0.1}, "Sn 5s": {"electrons_per_atom": 0.6, "centre_eV": -9.46, "lower_mark_eV": -11.0, "upper_mark_eV": -5.2}, "Sn 5p": {"electrons_per_atom": 0.9, "centre_eV": -6.78, "lower_mark_eV": -9.3, "upper_mark_eV": -3.3}, "P 3p": {"electrons_per_atom": 1.0, "centre_eV": -6.02, "lower_mark_eV": -8.1, "upper_mark_eV": -3.4}, "O 2p": {"electrons_per_atom": 5.1, "centre_eV": -3.72, "lower_mark_eV": -7.9, "upper_mark_eV": -1.4}}, "shares_within_0.3_eV_of_the_valence_band_top_percent": {"Ag 4d": 72, "O 2p": 25, "P 3p": 1, "the rest": 2}, "shares_within_0.3_eV_of_the_conduction_band_bottom_percent": {"Sn 5s": 38, "O 2p": 6, "Sn 5p": 1, "P 3p": 1, "the rest": 55}, "shares_of_the_highest_filled_state_percent": {"Ag 4d": 65, "O 2p": 33, "the rest": 2}, "shares_of_the_lowest_empty_state_percent": {"Sn 5s": 39, "O 2p": 4, "the rest": 57}}, "ground_state": {"method": "r²SCAN", "program": "our DFT code", "energy_above_hull_meV_per_atom": 0, "magnetic_order": "none"}, "notes_on_the_results": {"notes": ["The rest of the states lies in shells that aren't named, such as most elements' outer s, or in no orbital, as between the atoms. At the conduction-band bottom it is so large that the named shells are a poor description. Most metals' empty p shells aren't projected on, so their neighbours' counts and shares take in part of that weight."]}, "run_times": {"this_property": ["Our DFT code, r²SCAN single point with density of states (36 atoms, 4×4×4 k-mesh, 8×8×8 k-mesh for the density of states): 60 s on 16 vCPUs (AMD EPYC)."]}}